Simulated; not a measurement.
{"formula": "MgNi3", "space_group": "R-3m", "property": "magnetic ground state among collinear orders", "method": {"name": "r²SCAN", "program": "dft", "known_error": "On metals of V to Ni other than oxides and halides in our tests, it told rightly whether a magnet has a net moment or is an antiferromagnet in 82 of 96, made strong magnets' net moments 14% too large on average, and gave moments to 13 of 22 that have no magnetic order. Its competing phases and elements may have used any of our builds. Put on one zero, their energies agreed within 0.13 meV per atom in nine of ten, but about one magnetic run in fifty ended in another state."}, "notes": ["The moments are spins alone, and a site's is that within a sphere whose radius is about 0.4 of its atom's shortest bond.", "A label such as Ni1 counts that element's sites, in the structure's order.", "Moments that are too large can reverse the polarisation's sign, as they do in iron.", "In our tests r²SCAN made most magnetic metals' net moments too large, a few by over half. A weak moment can be several times too large, and even a large one may not be real."], "caution": "Some of these results are doubtful; see the notes after them.", "structure": {"cell": {"a": 4.724, "c": 23.411}, "sites": [["Mg", "3a", 0, 0, 0], ["Mg", "6c", 0, 0, 0.142], ["Ni", "3b", 0, 0, 0.5], ["Ni", "6c", 0, 0, 0.3337], ["Ni", "18h", 0.1656, 0.8344, 0.2499]], "relaxed_in": "r²SCAN", "starting_structure": "a calculated one from the Open Quantum Materials Database"}, "values": {"magnetic_order": "ferromagnetic", "kind_of_order_is_decided_in_this_method": true, "net_moment_μB_per_formula_unit": 1.28, "magnetisation_T": 0.3, "site_moments_μB": {"Ni1": 0.37, "Ni2": 0.51, "Ni3": 0.5}, "spin_polarisation_at_fermi_level_percent": -45, "list_of_orders": [{"order": "parallel spins", "energy_meV_per_magnetic_atom": 0}, {"order": "spins opposed in none of the Ni3–Ni3 pairs at 2.35 Å and all at 3.91 Å (0.4 μB on only 7/9 of the Ni)", "energy_meV_per_magnetic_atom": 16.9}, {"order": "spins opposed in none of the Ni3–Ni3 pairs at 2.35 Å, half of the Ni2–Ni3 pairs at 2.38 Å and all of the Ni3–Ni3 pairs at 3.91 Å (0.3 μB on only 8/9 of the Ni)", "energy_meV_per_magnetic_atom": 19.8}]}, "ground_state": {"method": "r²SCAN", "program": "dft", "energy_above_hull_meV_per_atom": 43}, "notes_on_the_results": {"notes": ["By their coarse meshes of k-points, the list's energies can be several meV off.", "The polarisation is averaged over about 0.1 eV, and is negative since it favours the minority spin.", "Learned potentials relaxed some other structures of this formula and put them higher, and DFT didn't calculate them, so one may still be lower.", "This is the lowest state found from 14 collinear starts. The list's distances and energies, per Ni, are from rougher runs with fewer k-points, on the structure relaxed from parallel spins. With the two compared states relaxed and with the full k-points, the best other state lies 16.2 meV per Ni higher. The list leaves out further states, from +22 up."]}}